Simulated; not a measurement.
{"formula": "La2InN", "space_group": "Cmcm", "property": "Bader charges", "method": {"name": "r²SCAN, with Bader's analysis of the density", "program": "our DFT code", "known_error": "In our tests on over 100 crystals, our DFT code's and VASP's mean charges of an element differed by 0.01 e in the median, and by about 0.3 e at most, in perchlorates, where our DFT code's match a calculation with all the electrons."}, "notes": ["Sites are numbered by element in the order of the structure's list, and are given only where an element's atoms differ by 0.05 e or more.", "A Bader charge is not an oxidation state: in a salt it's usually smaller, and in an alloy it also counts how the atoms share the space.", "Our own script averages the atoms' charges, and gives any maximum of the density on a bond between two like atoms of a non-metal or metalloid to those atoms.", "Electrons between the atoms, as in an electride, count as an atom's unless the density has a maximum there."], "structure": {"cell": {"a": 3.714, "b": 20.407, "c": 5.155}, "sites": [["La", "4c", 0, 0.1122, 0.25], ["La", "4c", 0, 0.2894, 0.25], ["In", "4c", 0, 0.4588, 0.25], ["N", "4c", 0, 0.6976, 0.25]], "relaxed_in": "r²SCAN", "starting_structure": "a calculated one from the Alexandria database"}, "values": {"mean_charges_e": {"La": 1.37, "In": -0.92, "N": -1.83}, "charges_of_unlike_sites_e": {"La1": 1.4, "La2": 1.34}, "mean_basin_volumes_Å3": {"La": 23.9, "In": 34.4, "N": 15.6}}, "ground_state": {"method": "r²SCAN", "program": "our DFT code", "energy_above_hull_meV_per_atom": 45, "magnetic_order": "none"}, "run_times": {"this_property": ["Our DFT code, r²SCAN single point with Bader charges (8 atoms, 450 k-points): 29 s on 4 vCPUs (AMD EPYC)."]}}